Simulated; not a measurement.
{"formula": "Ca2RhSi", "space_group": "R3m", "property": "orbital make-up of the electronic states", "method": {"name": "r²SCAN+rVV10, with Löwdin's projections of the states", "program": "our DFT code", "known_error": "In our tests on 61 crystals, our DFT code and VASP agreed within 0.05 eV on a centre and 1 point on a share nine times in ten, but another choice of orbitals often changes a share by 10 to 60% of itself, and typically moves a centre by 0.1 eV, or by 0.3 for an early metal's d and 0.7 for a metal's p."}, "notes": ["Our DFT code projects the states on free atoms' orbitals, made orthogonal by Löwdin's method, and our own script averages over energy, so counts and shares are approximate.", "A shell's centre is the mean energy of the middle 80% of its filled states, over all its element's atoms, and its marks are the means around their 10% and 90% points. Its count includes its share of the bonds, so a formally empty shell has one too.", "Energies are from the Fermi level, and states are counted down to −12 eV, or −17 for Si 3p. A shell may have gaps between its marks, so its centre is a mean and needn't be a level. Weight in a distant band can pull a mark far out, and the centre too.", "Densities of states are of both spins, and are converged to about 5%, except beside narrow peaks and in dips. Those at the Fermi level are averaged over about 0.1 eV, so beside a steep edge they take in its tail.", "The rest of the states lies in shells that aren't named, such as most elements' outer s, or in no orbital, as between the atoms. Most metals' empty p shells aren't projected on, so their neighbours' counts and shares take in part of that weight.", "The empty d shell of Ca is projected on for the shares, and not for the counts.", "The d shell of Ca is wide enough to take in part of the neighbours' states, so its weight at the Fermi level can be too high."], "structure": {"cell": {"a": 4.08, "c": 22.852}, "sites": [["Ca", "3a", 0, 0, 0], ["Ca", "3a", 0, 0, 0.173], ["Rh", "3a", 0, 0, 0.4196], ["Si", "3a", 0, 0, 0.7533]], "relaxed_in": "r²SCAN+rVV10", "starting_structure": "a calculated one from the Alexandria database"}, "values": {"filled_shells": {"Rh 4d": {"electrons_per_atom": 8.7, "centre_eV": -2.79, "lower_mark_eV": -4.3, "upper_mark_eV": -1.3}, "Si 3p": {"electrons_per_atom": 3.3, "centre_eV": -2.96, "lower_mark_eV": -4.5, "upper_mark_eV": -0.3}}, "states_at_the_fermi_level_per_eV_per_atom": 0.7, "mean_states_per_eV_per_atom_in_ranges_from_the_fermi_level": {"−1.5 to 0 eV": 0.57, "−0.3 to 0 eV": 0.84, "0 to 0.3 eV": 0.65, "0 to 1.5 eV": 0.66}, "shares_at_the_fermi_level_percent": {"Si 3p": 30, "Ca 3d": 27, "Rh 4d": 20, "the rest": 23}, "states_at_the_fermi_level_per_eV_per_atom_of_its_element": {"Ca 3d": 0.38, "Rh 4d": 0.56, "Si 3p": 0.83}}, "ground_state": {"method": "r²SCAN+rVV10", "program": "our DFT code", "energy_above_hull_meV_per_atom": 75, "magnetic_order": "none"}, "notes_on_the_results": {"notes": ["Within 1.5 eV of the Fermi level the density of states, per eV and atom and averaged over about 0.1 eV, is highest (0.87) at −0.20 eV. Within 1.5 eV of the Fermi level it is lowest (0.25) at −1.30 eV."]}, "run_times": {"this_property": ["Our DFT code, r²SCAN+rVV10 single point with density of states, 2 runs (4 atoms, 10×10×10 k-mesh, 19×19×19 k-mesh for the density of states): 40 to 46 s each on 16 vCPUs (Intel Xeon).", "Of these, the runs added for the analysis of the shells (methods run: r²SCAN+rVV10) used 11 vCPU-minutes.", "Of these, the runs added for the analysis of the Fermi level (methods run: r²SCAN+rVV10) used 12 vCPU-minutes.", "A calculation may also rest on runs that weren't added for it."]}}